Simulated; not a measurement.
{"formula": "UScPt6", "space_group": "P4/mmm", "property": "electric field gradients and quadrupole couplings", "method": {"name": "r²SCAN", "program": "dft", "known_error": "These runs use the DFT code's usual PAW data, as the ground state did."}, "notes": ["The gradients are for atoms at rest. Vzz is the tensor's principal value of largest size. A coupling is the size of eQVzz/h, for the isotope's tabulated quadrupole moment Q (Stone, IAEA, INDC(NDS)-0833, 2021). A site's number counts its element's sites in the structure's order.", "Spin–orbit coupling is left out, which can move the gradients at and beside U and Pt. In our tests it moved some heavy elements' by next to nothing, and Bi's in Bi₂Se₃ by over half.", "The remaining notes are on the crystal's structure and ground state.", "A partly filled 5f shell has several states in r²SCAN, and a calculation can end in one that is up to 0.1 eV per atom above the lowest, with another gap and another ranking of the magnetic orders. In our tests, r²SCAN's volumes for metals with moments on uranium ran from 4% too small to 7% too large.", "DFT can miss strong correlation in the 5f bands of uranium, so the real states at the Fermi level may be quite different.", "r²SCAN can give a metal moments that are too large, or that the real one lacks, and can choose the wrong order."], "caution": "Some of these results are doubtful; see the notes after them.", "structure": {"cell": {"a": 5.741, "c": 4.074}, "sites": [["U", "1a", 0, 0, 0], ["Sc", "1c", 0.5, 0.5, 0], ["Pt", "2f", 0, 0.5, 0], ["Pt", "4k", 0.2532, 0.2532, 0.5]], "relaxed_in": "r²SCAN", "starting_structure": "a guess, made by putting other elements into another crystal's structure, and relaxing or resizing it with learned potentials"}, "values": {"sites": {"U": {"Vzz_1e21_V_per_m2": null}, "Sc": {"Vzz_1e21_V_per_m2": -0.12, "asymmetry": 0.9, "isotope": "45Sc", "quadrupole_coupling_size_MHz": 0.649, "highest_NQR_line_MHz": 0.127}, "Pt1": {"Vzz_1e21_V_per_m2": 18.6, "asymmetry": 0.38, "Vzz_axis": "at right angles to c (towards a neighbouring U)"}, "Pt2": {"Vzz_1e21_V_per_m2": -12.5, "asymmetry": 0.23, "Vzz_axis": "at right angles to c"}}}, "ground_state": {"method": "r²SCAN", "program": "dft", "energy_above_hull_meV_per_atom": 0, "magnetic_order": "antiferromagnetic", "kind_of_order_is_decided_in_this_method": false}, "notes_on_the_results": {"notes": ["In 10²¹ V/m², Vzz comes out as −10.3 (asymmetry 0.22) at U. That isn't given as a value, since the f shell may be partly filled, and this calculation can't be relied on for which of its orbitals are filled.", "At Pt1, a coarser mesh of k-points changes the gradient by 16%.", "At Pt2, a coarser mesh of k-points changes the gradient by 11%.", "By Löwdin's projections in the DFT code, Pt1's d orbitals hold 8.97 electrons, and dxy + dx²−y² − (dxz + dyz)/2 − dz² is +0.08, with z along the axis of Vzz; Pt2's d orbitals hold 8.96 electrons, and dxy + dx²−y² − (dxz + dyz)/2 − dz² is −0.01, with z along the axis of Vzz. These counts move charge from anions to cations, so they compare only between sites with like neighbours, and to about 0.03 electron. A positive imbalance makes Vzz more positive, but uneven p orbitals, which aren't counted, often outweigh it.", "The gradient at Pt1 and Pt2 is what is left of large parts that cancel.", "At Sc, a coarser mesh of k-points may change the gradient by up to a quarter, or by 0.04 × 10²¹ V/m² where it is small.", "We haven't compared a gradient at Pt1 and Pt2 with measurement, so the known error doesn't cover it.", "The gradients are those of the magnetic state, whose order, uneven filling of the orbitals or slight distortion can give a site a gradient or an asymmetry that the structure's symmetry forbids. Where it makes a site's atoms differ, the largest is given. Vzz runs from +17.0 to +18.6 at Pt1. An NQR line leaves out the hyperfine field of that order, which would split it.", "Where the asymmetry is near 1, Vzz's sign and axis say little.", "The remaining notes are on the crystal's structure and ground state.", "The ground state's moments on uranium are the spins alone, without the orbital moments that spin–orbit coupling brings. The real moments on uranium, and their order, may be quite different, and in many such metals they vanish.", "The magnetic order is undecided, since the lowest states are too close to rank with confidence.", "In its magnetic order, a distortion strains the crystal by up to 0.2%, which is averaged out in the structure that is given."]}, "run_times": {"this_property": ["r²SCAN single point with electric field gradients (16 atoms, 672 k-points, spin-polarised): 4.3 min on 16 vCPUs (Intel Xeon).", "r²SCAN single point with electric field gradients on a coarser k-mesh as a check (16 atoms, 360 k-points, spin-polarised): 3.9 min on 16 vCPUs (Intel Xeon).", "r²SCAN single point (16 atoms, 360 k-points, spin-polarised): 2.4 min on 16 vCPUs (Intel Xeon).", "Together these used 2.8 vCPU-hours."]}}